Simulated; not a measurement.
{"formula": "In2SiF6", "space_group": "Fm-3m", "property": "phonon spectrum", "method": {"name": "harmonic phonons by finite displacements in r²SCAN", "program": "Our DFT code for the forces and phonopy 4.13 for the interpolation, with our own scripts for the force constants and sums", "known_error": "In our tests of r²SCAN, 11 of 136 crystals with a measured structure had an imaginary mode, and in 7 crystals whose lowest mode was at 20i to 73i cm⁻¹, VASP's lay within 9 cm⁻¹ of it."}, "notes": ["The force constants are from frozen waves at 8 distinct wavevectors, on a superlattice that is at least 23 Å across.", "The LO–TO splitting is from Born charges and ε∞ found by perturbation theory in our DFT code with r²SCAN.", "The optical frequencies at Γ are without the shift of the longitudinal modes.", "The zone's boundary is listed only where a wave doubles the cell.", "The dispersion's lines are in the reciprocal axes of the conventional cell, and run from Γ up to the wave that doubles the primitive cell. At ζ = 0 the longitudinal modes have their shift for that direction.", "A negative frequency is an imaginary one.", "The remaining notes are on the crystal's structure and ground state.", "The gap of a halide in r²SCAN is typically 25 to 35% too narrow, by our tests."], "caution": "Some of these results are doubtful; see the notes after them.", "values": {"has_imaginary_modes": true, "most_imaginary_frequency_cm-1": -18, "most_imaginary_at": "W", "highest_frequency_cm-1": 757, "optical_frequencies_at_gamma_cm-1": [33, 33, 33, 49, 49, 49, 52, 52, 52, 253, 253, 253, 369, 369, 369, 453, 453, 453, 465, 465, 636, 710, 710, 710], "highest_longitudinal_frequency_at_gamma_cm-1": 757, "frequencies_at_zone_boundary_cm-1": {"X": [-17, -17, 8, 37, 37, 48, 48, 54, 58, 58, 91, 105, 249, 249, 253, 380, 380, 396, 455, 455, 465, 475, 477, 636, 702, 702, 740], "L": [26, 26, 31, 31, 42, 42, 49, 52, 52, 55, 81, 96, 250, 250, 253, 376, 376, 395, 454, 454, 468, 468, 469, 636, 703, 703, 740]}, "dispersion_cm-1": {"(ζ, 0, 0)": {"ζ = 0": [0, 0, 0, 33, 33, 49, 49, 49, 52, 52, 52, 137, 253, 253, 253, 369, 369, 369, 453, 453, 465, 465, 473, 636, 710, 710, 757], "ζ = 1/2": [7, 7, 21, 21, 36, 53, 53, 53, 53, 57, 57, 128, 251, 251, 253, 375, 375, 382, 454, 454, 465, 469, 476, 636, 706, 706, 750], "ζ = 1": [-17, -17, 8, 37, 37, 48, 48, 54, 58, 58, 91, 105, 249, 249, 253, 380, 380, 396, 455, 455, 465, 475, 477, 636, 702, 702, 740]}, "(ζ, ζ, 0)": {"ζ = 0": [0, 0, 0, 33, 33, 49, 49, 49, 52, 52, 52, 137, 253, 253, 253, 369, 369, 369, 453, 453, 465, 465, 473, 636, 710, 710, 757], "ζ = 1/2": [-8, 11, 34, 37, 38, 49, 53, 55, 59, 61, 63, 105, 250, 251, 252, 376, 382, 387, 454, 459, 468, 469, 469, 636, 703, 711, 733], "ζ = 1": [-17, -17, 8, 37, 37, 48, 48, 54, 58, 58, 91, 105, 249, 249, 253, 380, 380, 396, 455, 455, 465, 475, 477, 636, 702, 702, 740]}, "(ζ, ζ, ζ)": {"ζ = 0": [0, 0, 0, 33, 33, 49, 49, 49, 52, 52, 52, 137, 253, 253, 253, 369, 369, 369, 453, 453, 465, 465, 473, 636, 710, 710, 757], "ζ = 1/4": [16, 16, 25, 25, 42, 47, 47, 51, 54, 56, 56, 123, 251, 251, 253, 373, 373, 382, 453, 453, 467, 467, 472, 636, 706, 706, 748], "ζ = 1/2": [26, 26, 31, 31, 42, 42, 49, 52, 52, 55, 81, 96, 250, 250, 253, 376, 376, 395, 454, 454, 468, 468, 469, 636, 703, 703, 740]}}, "density_of_states": {"bin_width_cm-1": 40, "percent_of_modes": [15, 23, 4, 1, 0, 0, 11, 0, 0, 11, 0, 19, 0, 0, 0, 4, 0, 7, 4], "percent_imaginary": 1.9}, "mean_frequency_cm-1": null, "zero_point_energy_meV_per_atom": null, "vibrational_entropy_J_per_K_mol_atoms": null, "isochoric_heat_capacity_J_per_K_mol_atoms": null}, "structure": {"cell": {"a": 8.439}, "sites": [["In", "8c", 0.25, 0.25, 0.25], ["Si", "4a", 0, 0, 0], ["F", "24e", 0.2014, 0, 0]], "relaxed_in": "r²SCAN", "starting_structure": "a calculated one, made by putting other elements into a structure from the Materials Project or the Crystallography Open Database and relaxing it with the learned potential PET-OMat"}, "ground_state": {"method": "r²SCAN", "program": "our DFT code", "energy_above_hull_meV_per_atom": 23, "magnetic_order": "none"}, "notes_on_the_results": {"notes": ["There are imaginary modes at 3 of the 8 wavevectors that were calculated. The lowest calculated mode is 18i cm⁻¹ at W. It has 80% of its kinetic energy on In and 20% on F. In moves furthest. So the crystal would probably distort at 0 K, unless zero-point motion prevents it. Heat can make such a structure stable, which harmonic phonons can't show.", "The sums over the modes don't count as values, since they need every mode to be real. With every imaginary mode, which is 1.9% of all, taken as a real one of the same size, the sums over the zone give a mean frequency of 281 cm⁻¹, a zero-point energy of 52.2 meV per atom, and at 298 K an entropy of 35.6 and a heat capacity of 20.2 J/(K·mol of atoms). The lowest gap in the spectrum runs from 137 to 249 cm⁻¹.", "The remaining notes are on the crystal's structure and ground state.", "The crystal lies 23 meV per atom above another structure of this formula, one built by analogy with a form of In₂TiF₆, in space group Fmmm."]}, "run_times": {"this_property": ["Our DFT code, r²SCAN single point, 12 runs: from 9 s (9 atoms, 4×4×4 k-mesh) to 38 s (18 atoms, 32 k-points) on 4 vCPUs (Intel Xeon), summing to 5.0 min.", "Our DFT code, r²SCAN single point, 24 runs (36 atoms, 16 k-points): 8 to 33 s each on 16 vCPUs, summing to 7.8 min.", "Our DFT code, r²SCAN DFPT permittivity and Born charges with their ground state (9 atoms, 4×4×4 k-mesh, further k-points of its own for the field's response): 10 s on 4 vCPUs (Intel Xeon).", "phonopy, phonon spectrum and thermal properties from given force constants (9 atoms): 2 s on 4 vCPUs (Intel Xeon).", "phonopy, phonon density of states from given force constants (9 atoms): 3 s on 4 vCPUs (Intel Xeon).", "phonopy, phonon dispersion from given force constants (9 atoms): 2 s on 4 vCPUs (Intel Xeon).", "Together these used 2.4 vCPU-hours."]}}